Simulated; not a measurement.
{"formula": "C13H9NO6", "space_group": "P-1", "property": "relaxed structure and formation energy", "method": {"name": "r²SCAN+rVV10", "program": "dft", "known_error": "On molecular and organic crystals with hydrogen in our tests, none with a Hubbard U, it put 14 formation energies 0.1 eV per atom below their measured enthalpies, and made volumes 5% too small, on average. Its competing phases and elements may have used any of our builds. Put on one zero, their energies agreed within 0.13 meV per atom in nine of ten, but about one magnetic run in fifty ended in another state."}, "notes": ["The hull is built from a list of measured and predicted phases of these elements, in the same method. Most of those were relaxed by a learned potential and then loosely by DFT, which in a few left the potential's cell as it was.", "The formation energy leaves out zero-point energy, which matters with so much hydrogen.", "The cohesive energy is relative to free atoms, and not to free molecules.", "An organic compound can lie far above the hull and still keep, since its bonds change only over high barriers.", "The groups are judged by their atoms' distances, and leave out bonds to metals.", "A label such as C1 counts that element's sites, in the structure's order.", "The formation energy is relative to graphite, H₂ molecules, O₂ molecules and N₂ molecules.", "Our list of phases has no other structure of this formula, so none was compared.", "In a crystal of molecules, the gap in r²SCAN+rVV10 was typically 35 to 45% narrower than by G₀W₀ in our tests."], "values": {"formation_energy_eV_per_atom": -0.28, "energy_above_hull_meV_per_atom": 345, "cohesive_energy_eV_per_atom": 5.22, "band_gap_eV": 2.29, "gap_is_direct": false, "least_direct_gap_eV": 2.33, "density_g_per_cm3": 1.66, "volume_Å3_per_atom": 9.51, "magnetic_order": "none", "covalent_groups_of_non_metals_per_formula_unit": {"C13H9NO6": 1}, "dimensions_of_bonding": 0, "is_polar": false, "nearest_neighbours_Å": {"H–O": 1.03, "C–H": 1.08, "C–O": 1.2, "O–N": 1.23, "C–C": 1.37}, "neighbours": {"C1, C5, C7, C9 and C11": "1 H at 1.08 to 1.09 Å and 2 C at 1.37 to 1.43 Å (C–C–C 118 to 121°)", "C2, C6 and C8": "1 O at 1.26 to 1.35 Å and 2 C at 1.38 to 1.49 Å", "C3 and C4": "3 C at 1.37 to 1.46 Å", "C10": "2 C at 1.38 and 1.40 Å and 1 N at 1.46 Å", "C12": "2 O at 1.20 and 1.39 Å and 1 C at 1.46 Å", "C13": "3 H at 1.09 Å and 1 C at 1.49 Å", "H1, H3, H4, H5, H6, H7, H8 and H9": "1 C at 1.08 to 1.09 Å", "H2": "1 O at 1.03 Å, facing 1 O at 1.49 Å (O–H···O 154°)", "O1 and O5": "1 C at 1.20 to 1.26 Å", "O2": "1 H at 1.03 Å and 1 C at 1.33 Å", "O3": "2 C at 1.35 and 1.39 Å (124° apart)", "O4 and O6": "1 N at 1.23 Å", "N": "2 O at 1.23 Å (124° apart) and 1 C at 1.46 Å"}, "lowest_mixture_of_other_formulas": [{"formula": "C", "share_of_atoms": 0.397}, {"formula": "NH4HCO3", "space_group": "Pccn", "share_of_atoms": 0.345, "formation_energy_eV_per_atom": -0.965, "structure_is_from": "the Materials Project"}, {"formula": "H2O", "space_group": "R-3", "share_of_atoms": 0.207, "formation_energy_eV_per_atom": -1.067, "structure_is_from": "the Materials Project"}, {"formula": "CO2", "space_group": "Pa-3", "share_of_atoms": 0.052, "formation_energy_eV_per_atom": -1.384, "structure_is_from": "the Materials Project"}], "energy_above_that_mixture_meV_per_atom": 345}, "structure": {"cell": {"a": 7.262, "b": 8.096, "c": 9.654, "alpha": 87.34, "beta": 76.57, "gamma": 90.73}, "sites": [["C", "2i", 0.0372, 0.4156, 0.3463], ["C", "2i", 0.0678, 0.0755, 0.1644], ["C", "2i", 0.0792, 0.1858, 0.0381], ["C", "2i", 0.076, 0.6374, 0.1083], ["C", "2i", 0.0822, 0.7491, 0.989], ["C", "2i", 0.1013, 0.4018, 0.8], ["C", "2i", 0.122, 0.5134, 0.6829], ["C", "2i", 0.1905, 0.9159, 0.3406], ["C", "2i", 0.2205, 0.0227, 0.215], ["C", "2i", 0.2136, 0.4551, 0.2556], ["C", "2i", 0.2366, 0.5625, 0.1371], ["C", "2i", 0.2614, 0.2241, 0.9396], ["C", "2i", 0.3561, 0.8661, 0.3991], ["H", "2i", 0.027, 0.3269, 0.4357], ["H", "2i", 0.0883, 0.0477, 0.6843], ["H", "2i", 0.2178, 0.7803, 0.9172], ["H", "2i", 0.262, 0.5419, 0.617], ["H", "2i", 0.3128, 0.8435, 0.5143], ["H", "2i", 0.3623, 0.0593, 0.1588], ["H", "2i", 0.3749, 0.5916, 0.0691], ["H", "2i", 0.4126, 0.7516, 0.3517], ["H", "2i", 0.4706, 0.9588, 0.3714], ["O", "2i", 0.0273, 0.8613, 0.4015], ["O", "2i", 0.1071, 0.9704, 0.7678], ["O", "2i", 0.2593, 0.3321, 0.8235], ["O", "2i", 0.3695, 0.3191, 0.4079], ["O", "2i", 0.4148, 0.1735, 0.9454], ["O", "2i", 0.4783, 0.6289, 0.8113], ["N", "2i", 0.3797, 0.3765, 0.2864]], "relaxed_in": "r²SCAN+rVV10", "before_relaxation": {"source": "a measured one from the Crystallography Open Database", "space_group": "P-1", "cell": {"a": 7.459, "b": 8.218, "c": 10.009, "alpha": 85.2, "beta": 77.35, "gamma": 89.28}, "sites": [["C", "2i", 0.0514, 0.4238, 0.3373], ["C", "2i", 0.0681, 0.0713, 0.1671], ["C", "2i", 0.0739, 0.1838, 0.0432], ["C", "2i", 0.0804, 0.6391, 0.1024], ["C", "2i", 0.0812, 0.751, 0.9839], ["C", "2i", 0.0881, 0.398, 0.8089], ["C", "2i", 0.1041, 0.5051, 0.6924], ["C", "2i", 0.1929, 0.9107, 0.3397], ["C", "2i", 0.2163, 0.0151, 0.2152], ["C", "2i", 0.2191, 0.4618, 0.2494], ["C", "2i", 0.2376, 0.5665, 0.1335], ["C", "2i", 0.2506, 0.2225, 0.9477], ["C", "2i", 0.3595, 0.8598, 0.3939], ["H", "2i", 0.0444, 0.3515, 0.4149], ["H", "2i", 0.0984, 0.0364, 0.7026], ["H", "2i", 0.1927, 0.7791, 0.9243], ["H", "2i", 0.2185, 0.5284, 0.6352], ["H", "2i", 0.3216, 0.8109, 0.4863], ["H", "2i", 0.334, 0.0449, 0.1668], ["H", "2i", 0.3525, 0.5887, 0.0766], ["H", "2i", 0.4284, 0.782, 0.3369], ["H", "2i", 0.4349, 0.9538, 0.3932], ["O", "2i", 0.0381, 0.8594, 0.4024], ["O", "2i", 0.1017, 0.9703, 0.7681], ["O", "2i", 0.2455, 0.3293, 0.834], ["O", "2i", 0.3773, 0.3308, 0.3998], ["O", "2i", 0.3993, 0.1728, 0.9552], ["O", "2i", 0.4797, 0.6232, 0.8093], ["N", "2i", 0.3848, 0.3851, 0.2826]]}}, "measured": ["Measured at an unlisted temperature: a = 7.459 Å, b = 8.218 Å, c = 10.009 Å, α = 85.20°, β = 77.35° and γ = 89.28° (Topno et al., Acta Crystallographica E, 2013; COD 2237396). The relaxed volume is 7.6% smaller. In the measured cell, the relaxed fractional coordinates put every atom but H within 0.16 Å of its measured place, and every H within 0.40 Å. A measured place of H is often rough, above all where it was found with X-rays, which hardly see H and put it too near the atom that it is bonded to."], "notes_on_the_results": {"notes": ["DFT reaches this structure both by itself and after a learned potential has taken the relaxation's first steps. No distortion of lower symmetry was looked for, except any that an order of spins or orbitals brings, so the crystal may be unstable against one.", "Its volume ends 8% smaller than in the measured structure from which it began. The calculation leaves out thermal and zero-point expansion.", "The strongest bonds, judged by their lengths, form separate C₁₃H₉O₆N groups, and the shortest contact between those is H–O at 2.10 Å. Between atoms other than H it is O–O at 2.85 Å.", "No moments survive from a start with parallel spins.", "The band gap is indirect, from a point near k = (0.29, −0.21, 0.49) to Γ. The least direct gap lies at a point near k = (0.3, −0.15, 0.57). Here k is in the reciprocal axes of the conventional cell."]}, "run_times": {"relaxation_and_ground_state": ["The learned potential PET-MAD, first guess at the structure, which DFT may not use (58 atoms): 61 s on 4 vCPUs (AMD EPYC).", "r²SCAN+rVV10 single point, 2 runs (58 atoms, 18 k-points, spin-polarised): 10 to 24 s each on 16 vCPUs.", "r²SCAN+rVV10 relaxation, 4 runs (58 atoms): from 9 s (24 k-points, 2 steps) to 27 s (18 k-points, 16 steps) on 16 vCPUs (AMD EPYC), summing to 78 s.", "r²SCAN+rVV10 single point with band energies, 3 runs (58 atoms, 24 k-points): from 9 s (bands at 15 k-points) to 43 s (bands at 80 k-points) on 16 vCPUs, summing to 63 s.", "Together these used 51 vCPU-minutes."]}}